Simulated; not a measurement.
{"formula": "Mg5Ni6Si", "space_group": "Immm", "property": "plasma frequency and Fermi velocity", "method": {"name": "r²SCAN", "program": "The DFT code and BoltzTraP2 26.3.1", "known_error": "In our tests on 28 metals, its plasma frequencies missed the measured ones by 13% in the median and were mostly too high, most of all in the magnets Fe and FeSn, at 1.7 and 2.6 times the measured."}, "notes": ["BoltzTraP2 interpolated the bands from 4232 irreducible k-points. The sums over the Fermi surface are at 300 K, without spin–orbit coupling. The plasma frequency is Drude's, unscreened. All electrons are taken to have one mean free path λ, which isn't calculated. Correlations that make electrons heavier are left out."], "values": {"plasma_frequency_eV": 5.26, "rms_fermi_velocity_1e5_m_per_s": 5.0, "resistivity_times_mean_free_path_1e-16_ohm_m2": 9.33, "lowest_plasma_frequency_eV": 5.01, "highest_plasma_frequency_eV": 5.56, "resistivity_times_mean_free_path_along_best_axis_1e-16_ohm_m2": 8.4, "resistivity_times_mean_free_path_along_worst_axis_1e-16_ohm_m2": 10.9}, "structure": {"cell": {"a": 4.207, "b": 5.94, "c": 12.64}, "sites": [["Mg", "2a", 0, 0, 0], ["Mg", "4i", 0, 0, 0.32], ["Mg", "4j", 0.5, 0, 0.163], ["Ni", "4h", 0, 0.2144, 0.5], ["Ni", "8l", 0, 0.2728, 0.1516], ["Si", "2d", 0.5, 0, 0.5]], "relaxed_in": "r²SCAN", "starting_structure": "a calculated one from the Alexandria database"}, "ground_state": {"method": "r²SCAN", "program": "dft", "energy_above_hull_meV_per_atom": 86, "magnetic_order": "none"}, "notes_on_the_results": {"notes": ["The plasma frequency is 5.56 eV along a, 5.19 along b and 5.01 along c, with a root mean square of 5.26. On their own k-mesh, these sums have 0.56 states per eV and atom at the Fermi level.", "The resistivity times λ is 8.40 × 10⁻¹⁶ Ω m² along a, 9.01 along b and 10.9 along c, with a harmonic mean of 9.33."]}, "run_times": {"this_property": ["r²SCAN single point with band energies, 13 runs (12 atoms, 320 k-points): from 11 s (bands at 320 k-points) to 33 s (bands at 1,058 k-points) on 16 vCPUs, summing to 4.0 min.", "BoltzTraP2, band interpolation and Boltzmann transport, 4 runs (12 atoms, 7 bands): from 7 s (93 irreducible k-points) to 19 s (1,513 irreducible k-points) on 4 vCPUs (AMD EPYC), summing to 47 s.", "BoltzTraP2, band interpolation and Boltzmann transport (12 atoms, 7 bands, 4,232 irreducible k-points): 70 s on 32 vCPUs (Intel Xeon).", "Together these used 1.7 vCPU-hours."]}}